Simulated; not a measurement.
{"formula": "Hf4Mn3Ir", "space_group": "Pmmm", "property": "magnetic moments under pressure", "method": {"name": "r²SCAN, from cells of slightly less and more volume with the shape and atoms relaxed, at 0 K", "program": "dft", "known_error": "In our tests of r²SCAN on three strongly magnetic metals, the net moment's fall with pressure was within 12% of the measured one in two of them, but three times too small in YFe₂, and in 29 crystals whose d ln m/d ln V was 1 or more, another meta-GGA found no magnetic order in half, and typically differed by a factor of two in the rest."}, "notes": ["r²SCAN can give V, Cr or Mn moments that are too large, or that the real metal lacks, and may then make it far too soft. In one test, on ten metals in which a third or more of the atoms were of those elements and had at least 1 μB, three bulk moduli were 24 to 43% below the measured ones, and the rest within 18%.", "The values leave out spin–orbit coupling.", "The remaining notes are on the crystal's structure and ground state.", "r²SCAN can give a metal moments that are too large, or that the real one lacks, and can choose the wrong order.", "r²SCAN's large moments on Mn made several metals' volumes over 5% too large in our tests."], "caution": "Some of these results are doubtful; see the notes after them.", "values": {"log_moment_slope_with_log_volume": 1.53, "hydrostatic_bulk_modulus_GPa": 107}, "structure": {"cell": {"a": 3.212, "b": 4.645, "c": 9.378}, "sites": [["Hf", "1a", 0, 0, 0], ["Hf", "1c", 0, 0, 0.5], ["Hf", "2r", 0, 0.5, 0.2514], ["Mn", "1f", 0.5, 0.5, 0], ["Mn", "2s", 0.5, 0, 0.2474], ["Ir", "1h", 0.5, 0.5, 0.5]], "relaxed_in": "r²SCAN", "starting_structure": "a calculated one from the Alexandria database"}, "ground_state": {"method": "r²SCAN", "program": "dft", "energy_above_hull_meV_per_atom": 129, "magnetic_order": "ferromagnetic"}, "notes_on_the_results": {"notes": ["With 2% less and more volume (steps of 0.02 in ln V), and the shape and atoms relaxed, in the same magnetic order, the pressure changes by +2.16 and −2.11 GPa, which is a bulk modulus of 107 GPa. Each 1% of volume changes a by 0.36%, b by 0.32% and c by 0.32%.", "The integral of the spin density's size, which is 1.61 μB per atom, changes by −3.25% when squeezed and by +2.89% when stretched, so d ln m/d ln V is 1.53. The net moment changes by −0.355 and +0.298 μB per formula unit.", "Its elastic constants didn't settle whether the structure is mechanically stable, and these results are for it with its symmetry kept."]}, "run_times": {"this_property": ["r²SCAN relaxation in a fixed cell, 8 runs (8 atoms, 616 k-points, spin-polarised): from 51 s (2 steps) to 97 s (4 steps) on 16 vCPUs (Intel Xeon), summing to 9.8 min."]}}